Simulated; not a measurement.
{"material": "amorphous SiO₂/largely crystalline HfO₂ with an oxide layer of 75% In and 25% Mg", "family": "dipole layers between amorphous silica and largely crystalline hafnia", "design": {"dopant": "Mg", "codopant": "In", "share": 75}, "added_cations_1e14_per_cm2": {"In": 5.44, "Mg": 1.81}, "method": "Learned potentials made this structure. NEP89 quenched the two films, and PET-MAD relaxed them, and then, with every mass set to 25 u, melted the middle of the stack at 5000 K, held it at 3200 K for 4.5 ps, cooled it to 1400 K in 9 ps and then to 100 K, and relaxed it. r²SCAN at 500 eV (PAW, Γ point, dipole correction) then relaxed it for up to 12 steps, towards 0.12 eV/Å. Atoms tagged 0 stayed where the potentials put them, and those tagged 2 moved as one body. The undoped stacks' and crystalline oxides' values were calculated beforehand in the DFT code, with the same PAW files. A threshold shift is the vacuum step of a blank, which is the same stack with a layer of HfO₂, less this stack's.", "check_against_measurements": "This method missed its check: for six elements, differences between mean shifts were 0.32 V off, where 0.25 was allowed and predicting no change gives 0.44. That supports a large change's direction, and not its size. The other quantities are unchecked. No measured shift was compared for In.", "limits": "There is no silicon channel, gate metal or fixed charge, and the layer was put at the interface by hand. The potentials have no explicit long-range electrostatics. PET-MAD's energies favour large dipoles more than r²SCAN's do, so it probably exaggerates differences between layers. The slab's free faces can set its gap. The melt's height is fixed by an assumed volume for each oxide, which the added thickness mostly repeats.", "note": "This is one small glass. Its step scatters from glass to glass by 0.6 to 1.2 V, depending on the layer, so only the mean of many is a prediction. A state's shares are as the DFT code divides it among the atoms, and another division would give other shares.", "zero_of_the_shifts": "The blank only adds HfO₂ to HfO₂, which should shift nothing, yet its vacuum step lies 0.26 ± 0.05 V from that of the stack with no layer, for an unknown cause. So the zero of these shifts is unsure by about that much, and those from the blank were mostly more negative than the measured ones.", "threshold_shift_of_all_cells_V": {"mean": -0.276, "standard_error": 0.065, "cells": 128, "mean_from_the_stack_with_no_layer": -0.012}, "r2SCAN": {"vacuum_step_hafnia_less_silica_eV": -1.993, "slab_gap_eV": 3.268, "highest_filled_state_shares": {"Si": 0.01, "O": 0.94, "Hf": 0.02, "In": 0.03, "Mg": 0.0}, "lowest_empty_state_shares": {"Si": 0.03, "O": 0.57, "Hf": 0.06, "In": 0.33, "Mg": 0.01}, "threshold_shift_V": 0.575, "largest_force_left_eV_per_angstrom": 0.075, "dopants": {"In": {"effective_coordination_number": 4.98, "oxygen_bond_angstrom": 2.164, "share_of_its_oxygens_on_Si": 0.62, "share_of_its_oxygens_on_Hf": 0.46}, "Mg": {"effective_coordination_number": 4.26, "oxygen_bond_angstrom": 2.056, "share_of_its_oxygens_on_Si": 0.56, "share_of_its_oxygens_on_Hf": 0.56}}, "Si_O_Si_bridges": 39, "oxygens_on_one_Si": 19, "O_O_bonds": 0}, "structure_from_the_learned_potentials": {"cell_angstrom": [10.5, 10.5, 29.0], "elements": "Si O O Si Si Si Si O O Si Si O Si O O O O O O Si O O Si O O O O Si O Si O Si O O O O O O Si O O O Si O Si O Si Si O Si O Si Si O O Si O O O O O O O Si O Si O O O O O O O O O Hf Hf Hf O O O Hf O Hf O Hf O Hf Hf Hf O O O Hf O O Hf Hf O O Hf Hf O O O Hf O O Hf O O Hf O O O O O Hf Hf O O Hf O O Hf O O Hf Hf O O O O O O O O O O O Hf O O O In O O O O O O O In In Mg O In In In O O Mg O", "tags": "0001100000110101011101100110010111110111010011111000110111100100101010101212122222122221221121121121212111221112112121221122122221112112112111221111111111111111111", "positions_angstrom": [[0.76, 0.581, 6.05], [4.452, 4.374, 8.216], [8.65, 3.185, 6.939], [4.004, 3.044, 16.61], [10.11, 4.755, 10.639], [4.683, 7.5, 6.749], [5.706, 1.906, 6.142], [0.191, 9.733, 6.756], [2.17, 0.05, 5.397], [8.631, 1.666, 6.35], [5.91, 8.599, 9.976], [4.62, 7.704, 10.465], [9.533, 9.768, 7.899], [9.532, 7.89, 16.144], [4.379, 6.017, 6.136], [0.767, 3.724, 11.12], [1.183, 1.844, 6.975], [10.169, 10.024, 9.349], [8.846, 4.785, 11.651], [0.593, 10.484, 15.045], [5.341, 3.475, 5.877], [5.669, 9.755, 8.861], [5.106, 0.392, 11.628], [3.704, 10.429, 7.652], [3.813, 7.754, 8.105], [1.068, 0.363, 11.348], [0.256, 6.246, 10.75], [9.352, 4.511, 7.542], [2.787, 3.875, 6.239], [2.203, 3.68, 11.909], [4.206, 8.718, 5.759], [8.623, 4.713, 13.267], [9.018, 6.189, 14.024], [3.612, 10.432, 12.123], [10.098, 6.451, 17.992], [7.202, 8.99, 13.895], [7.197, 1.58, 5.599], [7.148, 4.264, 13.643], [3.246, 4.323, 9.334], [5.943, 1.272, 12.725], [8.646, 0.603, 7.592], [3.454, 3.774, 10.831], [1.56, 3.396, 7.186], [2.054, 3.38, 8.731], [3.297, 7.373, 9.602], [2.316, 4.812, 13.009], [0.877, 7.584, 11.407], [2.205, 0.674, 12.426], [2.051, 8.108, 10.375], [7.62, 7.162, 7.898], [9.89, 1.242, 5.356], [4.726, 0.668, 8.682], [5.85, 8.551, 14.717], [2.402, 2.24, 12.627], [8.622, 8.436, 7.895], [10.126, 10.195, 10.957], [6.986, 7.436, 9.448], [4.638, 1.179, 10.21], [5.093, 1.834, 16.11], [9.582, 4.357, 9.139], [0.354, 4.46, 6.907], [10.16, 8.659, 11.542], [4.675, 0.869, 5.422], [4.265, 4.461, 6.591], [8.878, 0.487, 11.536], [3.661, 10.243, 6.027], [2.78, 5.854, 9.507], [8.454, 5.859, 7.314], [1.382, 7.452, 12.977], [5.608, 1.663, 7.759], [1.284, 9.257, 15.896], [6.298, 7.531, 7.011], [2.402, 4.742, 19.625], [6.599, 1.46, 23.641], [2.999, 4.505, 17.01], [5.161, 1.458, 22.116], [4.457, 5.843, 15.765], [10.416, 4.954, 22.111], [6.273, 10.207, 21.829], [9.044, 4.952, 23.58], [3.747, 6.714, 21.636], [10.411, 1.458, 22.113], [10.191, 1.436, 19.959], [5.158, 8.46, 22.121], [3.745, 10.212, 21.633], [7.746, 10.207, 23.214], [9.005, 3.198, 21.628], [3.523, 6.499, 19.506], [7.749, 6.706, 23.214], [7.749, 3.203, 23.212], [1.796, 0.036, 13.884], [6.48, 5.393, 16.298], [3.788, 8.464, 23.593], [1.129, 5.022, 17.974], [9.756, 10.069, 14.272], [8.999, 6.708, 21.629], [3.648, 10.348, 19.516], [8.818, 10.34, 19.508], [1.347, 8.459, 23.641], [10.243, 4.936, 19.958], [2.496, 6.708, 23.218], [9.029, 3.195, 19.339], [6.282, 3.206, 21.82], [7.291, 9.167, 19.363], [0.245, 3.106, 18.098], [3.621, 3.1, 19.518], [1.032, 3.206, 21.82], [6.604, 4.954, 23.641], [1.087, 1.196, 18.223], [7.393, 6.813, 18.336], [4.494, 8.373, 19.878], [2.498, 3.206, 23.215], [7.901, 1.756, 14.96], [1.995, 9.818, 18.506], [1.025, 6.708, 21.828], [1.969, 7.007, 18.327], [1.023, 10.209, 21.827], [8.933, 6.54, 19.603], [2.494, 10.209, 23.217], [9.04, 8.458, 23.584], [5.09, 3.371, 17.97], [5.939, 8.419, 18.159], [3.789, 1.459, 23.59], [3.754, 3.205, 21.632], [6.392, 4.984, 18.288], [6.274, 6.709, 21.83], [1.352, 4.956, 23.641], [10.41, 8.459, 22.113], [5.165, 4.956, 22.117], [6.356, 8.55, 16.272], [4.993, 10.202, 18.069], [9.988, 8.395, 19.831], [8.995, 10.209, 21.627], [4.951, 4.993, 19.96], [4.93, 1.511, 19.971], [6.6, 8.457, 23.644], [2.345, 1.532, 19.837], [4.769, 6.578, 17.848], [1.347, 1.462, 23.642], [7.713, 4.743, 19.797], [0.446, 8.389, 17.625], [4.372, 3.912, 15.155], [3.793, 4.957, 23.586], [9.039, 1.453, 23.586], [6.065, 2.71, 14.444], [8.313, 3.946, 17.443], [5.29, 7.036, 14.429], [0.51, 1.339, 15.966], [10.03, 10.244, 17.912], [4.533, 9.467, 14.512], [9.839, 3.782, 13.859], [0.172, 4.866, 16.087], [8.592, 6.014, 16.277], [9.514, 2.911, 15.76], [9.004, 8.233, 14.285], [7.79, 1.552, 18.902], [7.948, 0.423, 13.338], [0.983, 5.582, 14.295], [2.77, 8.491, 14.324], [2.941, 2.108, 17.54], [2.622, 6.674, 15.317], [5.99, 1.413, 17.944], [6.068, 9.593, 11.305]]}, "structure_after_r2SCAN": {"cell_angstrom": [10.5, 10.5, 29.0], "elements": "Si O O Si Si Si Si O O Si Si O Si O O O O O O Si O O Si O O O O Si O Si O Si O O O O O O Si O O O Si O Si O Si Si O Si O Si Si O O Si O O O O O O O Si O Si O O O O O O O O O Hf Hf Hf O O O Hf O Hf O Hf O Hf Hf Hf O O O Hf O O Hf Hf O O Hf Hf O O O Hf O O Hf O O Hf O O O O O Hf Hf O O Hf O O Hf O O Hf Hf O O O O O O O O O O O Hf O O O In O O O O O O O In In Mg O In In In O O Mg O", "tags": "0001100000110101011101100110010111110111010011111000110111100100101010101212122222122221221121121121212111221112112121221122122221112112112111221111111111111111111", "positions_angstrom": [[0.76, 0.581, 6.05], [4.452, 4.374, 8.216], [8.65, 3.185, 6.939], [3.96, 2.65, 16.403], [10.147, 4.614, 10.624], [4.683, 7.5, 6.749], [5.706, 1.906, 6.142], [0.191, 9.733, 6.756], [2.17, 0.05, 5.397], [8.631, 1.666, 6.35], [5.914, 8.557, 9.943], [4.62, 7.678, 10.454], [9.533, 9.768, 7.899], [9.667, 7.474, 15.896], [4.379, 6.017, 6.136], [0.815, 3.588, 11.085], [1.183, 1.844, 6.975], [10.196, 9.977, 9.334], [8.85, 4.492, 11.565], [0.628, 10.162, 14.911], [5.341, 3.475, 5.877], [5.661, 9.735, 8.854], [5.124, 0.287, 11.581], [3.704, 10.429, 7.652], [3.813, 7.754, 8.105], [1.084, 0.241, 11.323], [0.25, 6.111, 10.8], [9.352, 4.511, 7.542], [2.787, 3.875, 6.239], [2.245, 3.535, 11.877], [4.206, 8.718, 5.759], [8.687, 4.318, 13.161], [9.18, 5.8, 13.869], [3.644, 10.278, 12.046], [10.077, 6.025, 17.782], [7.292, 8.564, 13.704], [7.197, 1.58, 5.599], [7.202, 3.971, 13.591], [3.262, 4.294, 9.336], [5.98, 1.106, 12.685], [8.646, 0.603, 7.592], [3.49, 3.699, 10.811], [1.56, 3.396, 7.186], [2.054, 3.38, 8.731], [3.302, 7.339, 9.593], [2.338, 4.655, 12.995], [0.876, 7.47, 11.381], [2.246, 0.521, 12.373], [2.031, 8.038, 10.361], [7.62, 7.162, 7.898], [9.89, 1.242, 5.356], [4.726, 0.668, 8.682], [5.927, 8.104, 14.495], [2.46, 2.087, 12.576], [8.622, 8.436, 7.895], [10.139, 10.09, 10.939], [6.989, 7.398, 9.438], [4.645, 1.145, 10.216], [5.015, 1.423, 15.9], [9.582, 4.357, 9.139], [0.354, 4.46, 6.907], [10.15, 8.537, 11.496], [4.675, 0.869, 5.422], [4.265, 4.461, 6.591], [8.885, 0.364, 11.519], [3.661, 10.243, 6.027], [2.798, 5.818, 9.535], [8.454, 5.859, 7.314], [1.36, 7.318, 12.951], [5.608, 1.663, 7.759], [1.337, 8.934, 15.743], [6.298, 7.531, 7.011], [2.438, 4.244, 19.395], [6.626, 0.963, 23.424], [2.938, 4.077, 16.756], [5.188, 0.962, 21.899], [4.454, 5.47, 15.562], [10.443, 4.457, 21.894], [6.3, 9.71, 21.612], [9.07, 4.456, 23.363], [3.774, 6.217, 21.419], [10.438, 0.961, 21.896], [10.209, 0.962, 19.758], [5.185, 7.963, 21.904], [3.772, 9.715, 21.416], [7.773, 9.71, 22.997], [9.032, 2.701, 21.411], [3.552, 6.001, 19.3], [7.776, 6.209, 22.997], [7.776, 2.706, 22.995], [1.86, -0.174, 13.809], [6.52, 4.998, 16.102], [3.814, 7.967, 23.376], [1.105, 4.569, 17.8], [9.792, 9.759, 14.142], [9.026, 6.211, 21.412], [3.671, 9.863, 19.297], [8.83, 9.877, 19.296], [1.374, 7.962, 23.424], [10.272, 4.475, 19.738], [2.523, 6.211, 23.001], [9.013, 2.719, 19.15], [6.309, 2.71, 21.603], [7.299, 8.728, 19.107], [0.212, 2.653, 17.908], [3.647, 2.607, 19.311], [1.059, 2.709, 21.604], [6.631, 4.458, 23.424], [1.093, 0.753, 18.043], [7.374, 6.353, 18.18], [4.528, 7.889, 19.664], [2.525, 2.709, 22.998], [7.867, 1.36, 14.948], [2.008, 9.352, 18.316], [1.052, 6.211, 21.611], [1.963, 6.535, 18.188], [1.05, 9.712, 21.61], [8.945, 6.071, 19.399], [2.521, 9.712, 23.0], [9.066, 7.961, 23.367], [5.069, 2.965, 17.742], [5.943, 7.943, 17.936], [3.816, 0.962, 23.373], [3.781, 2.708, 21.415], [6.442, 4.499, 18.079], [6.301, 6.212, 21.613], [1.379, 4.459, 23.424], [10.437, 7.962, 21.896], [5.192, 4.459, 21.9], [6.429, 8.02, 16.056], [4.983, 9.714, 17.814], [10.01, 7.926, 19.632], [9.022, 9.712, 21.41], [4.986, 4.513, 19.758], [4.965, 1.02, 19.734], [6.626, 7.96, 23.427], [2.373, 1.04, 19.649], [4.759, 6.112, 17.63], [1.374, 0.965, 23.425], [7.728, 4.28, 19.636], [0.503, 7.956, 17.445], [4.391, 3.549, 14.976], [3.82, 4.46, 23.369], [9.066, 0.956, 23.37], [6.114, 2.42, 14.37], [8.281, 3.51, 17.297], [5.297, 6.623, 14.184], [0.517, 0.982, 15.862], [10.043, 9.781, 17.71], [4.661, 9.099, 14.327], [9.831, 3.301, 13.71], [0.152, 4.462, 15.927], [8.581, 5.671, 16.067], [9.514, 2.521, 15.625], [9.156, 7.884, 14.028], [7.798, 1.086, 18.693], [7.922, 0.082, 13.275], [0.968, 5.395, 14.246], [2.837, 8.241, 14.231], [2.93, 1.693, 17.374], [2.657, 6.422, 15.249], [5.979, 0.943, 17.671], [6.123, 9.518, 11.272]]}, "run_times": ["melt and quench of 2 cells with the learned potential PET-MAD, 64 runs (163 atoms): 2,043 to 5,865 s each on 4 vCPUs (AMD EPYC, Intel Xeon).", "r²SCAN relaxation, 128 runs (163 atoms): 87 to 713 s each on 16 vCPUs (AMD EPYC, Intel Xeon).", "HSE06 single point, 4 runs (163 atoms): 634 to 851 s each on 16 vCPUs (AMD EPYC, Intel Xeon)."]}